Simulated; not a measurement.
{"material": "amorphous La₀.₇Ta₀.₃O₁.₈ on GaN", "family": "amorphous insulators on GaN and silicon carbide", "design": {"channel": "GaN", "host": "La", "guest": "Ta", "share": 0.3, "nitrogen": 0}, "what": "one periodic stack of amorphous La₀.₇Ta₀.₃O₁.₈ and GaN(0001), with two interfaces", "formula": "Ga120La25Ta11H18N120O74", "method": "Quenched from the melt with the learned potential PET-MAD, and partly relaxed in r²SCAN with the channel's inner planes held. The barriers use this stack's line-up, HSE06 edges for the channel, and dielectric-dependent PBE0 edges for the vibrating glass. The channel is two mirrored halves, whose backs are capped with hydrogen and face each other across a gap.", "check_against_measurements": {"summary": "Barriers for holes were compared with 18 photoemission values from three groups, mostly of simple oxides on GaN. A change of insulator within one group's values was 0.63 eV off, against 1.03 eV for predicting no change, but among the metal oxides alone it was hardly better than predicting no change. Barriers for electrons failed the same check (1.6 eV off, no better than no change), and oxynitrides, the interface's own dipole and the other properties are unchecked.", "properties": {"barrier for holes": {"bar": "missed, with an error in a change of 0.63 eV, where 0.5 was allowed and predicting no change gives 1.03", "least_change_taken_as_resolved": "0.65 eV"}}, "failed": {"barrier for electrons": "an error in a change of 1.63 eV, against a bar of 0.50 and 1.60 for predicting no change"}}, "known_limit": "Against 12 measured cases on GaN and SiC, ten of this method's conduction edges were within about 0.8 eV, as often high as low. MgO's was about 3 eV too low, and that of an oxide of Al and Ti 1.5 eV too high. So a change in the barrier for electrons between insulators was no better than predicting none.", "caveats": ["By our own rule, a cell is partly crystallised if its cations' strongest Bragg peak is over half a perfect crystal's. Glassy ones have 0.15 to 0.4 of it, and some lie between.", "The hybrid's gaps of these glasses can miss those of real films by about 2 eV either way. Silica's is 9.9 eV against a measured 8.9 (Afanas'ev and Stesmans, 2000), and MgO's barriers on GaN are 2.3 eV for holes and 0.1 for electrons, against a measured 1.2 and 2.8 (Supardan and colleagues, 2019)."], "against_photoemission": "This very pair wasn't compared. In the check's La₂O₃ on GaN, the barrier for holes is 0.97 eV below one group's measured value. This design may miss by another amount.", "quench_ps": 13.8, "partly_crystallised": false, "strongest_bragg_peak_of_the_cations": 0.253, "barriers_ev": {"electrons": 1.96, "holes": 0.556}, "r2scan_gap_at_one_k_point_ev": 1.659, "largest_force_left_ev_angstrom": 0.215, "structure_from_learned_potential": {"lattice_angstrom": [[9.567, 5.524, 0.0], [-9.567, 5.524, 0.0], [0.0, 0.0, 46.533]], "sites_fractional": [["Ga", 0.0079, 0.5049, 0.6048], ["Ga", 0.175, 0.8356, 0.6022], ["Ga", 0.0013, 0.003, 0.5949], ["Ga", 0.1606, 0.3265, 0.6048], ["Ga", 0.3389, 0.6775, 0.6018], ["Ga", 0.3288, 0.1628, 0.6036], ["Ga", 0.5006, 0.5023, 0.6035], ["Ga", 0.6651, 0.8304, 0.6016], ["Ga", 0.5052, 0.0054, 0.6025], ["Ga", 0.6682, 0.3377, 0.6028], ["Ga", 0.8331, 0.6645, 0.6033], ["Ga", 0.8366, 0.1781, 0.6046], ["N", 0.1693, 0.6692, 0.5883], ["N", 0.3373, 0.002, 0.5886], ["N", 0.1674, 0.1681, 0.5877], ["N", 0.3315, 0.5013, 0.5913], ["N", 0.5059, 0.8398, 0.588], ["N", 0.4968, 0.3337, 0.5899], ["N", 0.6686, 0.6659, 0.5886], ["N", 0.8331, 0.0044, 0.5905], ["N", 0.6693, 0.1712, 0.5892], ["N", 0.8391, 0.5035, 0.5896], ["N", 0.0029, 0.8343, 0.5906], ["N", 0.0019, 0.3364, 0.5893], ["Ga", 0.1664, 0.6659, 0.5468], ["Ga", 0.3343, 0.0006, 0.547], ["Ga", 0.1692, 0.1695, 0.5459], ["Ga", 0.3329, 0.4999, 0.5481], ["Ga", 0.5001, 0.8342, 0.5465], ["Ga", 0.4998, 0.3335, 0.5477], ["Ga", 0.6665, 0.6657, 0.5469], ["Ga", 0.8312, 0.0012, 0.5467], ["Ga", 0.667, 0.1673, 0.5473], ["Ga", 0.8345, 0.4999, 0.5476], ["Ga", 0.0003, 0.8312, 0.5466], ["Ga", 0.0004, 0.334, 0.5477], ["N", 0.0, 0.5, 0.5334], ["N", 0.1667, 0.8333, 0.5334], ["N", 0.0, 0.0, 0.5334], ["N", 0.1667, 0.3333, 0.5334], ["N", 0.3333, 0.6667, 0.5334], ["N", 0.3333, 0.1667, 0.5334], ["N", 0.5, 0.5, 0.5334], ["N", 0.6667, 0.8333, 0.5334], ["N", 0.5, 0.0, 0.5334], ["N", 0.6667, 0.3333, 0.5334], ["N", 0.8333, 0.6667, 0.5334], ["N", 0.8333, 0.1667, 0.5334], ["Ga", 0.0, 0.5, 0.4913], ["Ga", 0.1667, 0.8333, 0.4913], ["Ga", 0.0, 0.0, 0.4913], ["Ga", 0.1667, 0.3333, 0.4913], ["Ga", 0.3333, 0.6667, 0.4913], ["Ga", 0.3333, 0.1667, 0.4913], ["Ga", 0.5, 0.5, 0.4913], ["Ga", 0.6667, 0.8333, 0.4913], ["Ga", 0.5, 0.0, 0.4913], ["Ga", 0.6667, 0.3333, 0.4913], ["Ga", 0.8333, 0.6667, 0.4913], ["Ga", 0.8333, 0.1667, 0.4913], ["N", 0.1667, 0.6667, 0.4776], ["N", 0.3333, 1.0, 0.4776], ["N", 0.1667, 0.1667, 0.4776], ["N", 0.3333, 0.5, 0.4776], ["N", 0.5, 0.8333, 0.4776], ["N", 0.5, 0.3333, 0.4776], ["N", 0.6667, 0.6667, 0.4776], ["N", 0.8333, 1.0, 0.4776], ["N", 0.6667, 0.1667, 0.4776], ["N", 0.8333, 0.5, 0.4776], ["N", 0.0, 0.8333, 0.4776], ["N", 1.0, 0.3333, 0.4776], ["Ga", 0.1667, 0.6667, 0.4355], ["Ga", 0.3333, 1.0, 0.4355], ["Ga", 0.1667, 0.1667, 0.4355], ["Ga", 0.3333, 0.5, 0.4355], ["Ga", 0.5, 0.8333, 0.4355], ["Ga", 0.5, 0.3333, 0.4355], ["Ga", 0.6667, 0.6667, 0.4355], ["Ga", 0.8333, 1.0, 0.4355], ["Ga", 0.6667, 0.1667, 0.4355], ["Ga", 0.8333, 0.5, 0.4355], ["Ga", 0.0, 0.8333, 0.4355], ["Ga", 1.0, 0.3333, 0.4355], ["N", 0.0, 0.5, 0.4218], ["N", 0.1667, 0.8333, 0.4218], ["N", 0.0, 0.0, 0.4218], ["N", 0.1667, 0.3333, 0.4218], ["N", 0.3333, 0.6667, 0.4218], ["N", 0.3333, 0.1667, 0.4218], ["N", 0.5, 0.5, 0.4218], ["N", 0.6667, 0.8333, 0.4218], ["N", 0.5, 0.0, 0.4218], ["N", 0.6667, 0.3333, 0.4218], ["N", 0.8333, 0.6667, 0.4218], ["N", 0.8333, 0.1667, 0.4218], ["Ga", 0.0, 0.5, 0.3797], ["Ga", 0.1667, 0.8333, 0.3797], ["Ga", 0.0, 0.0, 0.3797], ["Ga", 0.1667, 0.3333, 0.3797], ["Ga", 0.3333, 0.6667, 0.3797], ["Ga", 0.3333, 0.1667, 0.3797], ["Ga", 0.5, 0.5, 0.3797], ["Ga", 0.6667, 0.8333, 0.3797], ["Ga", 0.5, 0.0, 0.3797], ["Ga", 0.6667, 0.3333, 0.3797], ["Ga", 0.8333, 0.6667, 0.3797], ["Ga", 0.8333, 0.1667, 0.3797], ["N", 0.1667, 0.6667, 0.3659], ["N", 0.3333, 1.0, 0.3659], ["N", 0.1667, 0.1667, 0.3659], ["N", 0.3333, 0.5, 0.3659], ["N", 0.5, 0.8333, 0.3659], ["N", 0.5, 0.3333, 0.3659], ["N", 0.6667, 0.6667, 0.3659], ["N", 0.8333, 1.0, 0.3659], ["N", 0.6667, 0.1667, 0.3659], ["N", 0.8333, 0.5, 0.3659], ["N", 0.0, 0.8333, 0.3659], ["N", 1.0, 0.3333, 0.3659], ["H", 0.3333, 1.0, 0.344], ["H", 0.1667, 0.1667, 0.344], ["H", 0.3333, 0.5, 0.344], ["H", 0.5, 0.8333, 0.344], ["H", 0.6667, 0.6667, 0.344], ["H", 0.6667, 0.1667, 0.344], ["H", 0.8333, 0.5, 0.344], ["H", 0.0, 0.8333, 0.344], ["H", 1.0, 0.3333, 0.344], ["Ga", 0.001, 0.4989, 0.0006], ["Ga", 0.1676, 0.8321, 0.0035], ["Ga", 0.9966, 0.9971, 0.9978], ["Ga", 0.1624, 0.3322, 0.996], ["Ga", 0.3296, 0.6644, 0.9988], ["Ga", 0.3305, 0.1654, 0.0023], ["Ga", 0.4966, 0.4905, 0.9977], ["Ga", 0.6686, 0.8256, 0.997], ["Ga", 0.4994, 0.9979, 0.0073], ["Ga", 0.6625, 0.3308, 0.0001], ["Ga", 0.8337, 0.6648, 0.0098], ["Ga", 0.8331, 0.1636, 0.9989], ["N", 0.1664, 0.6642, 0.0152], ["N", 0.3341, 0.9998, 0.0158], ["N", 0.1614, 0.1651, 0.0127], ["N", 0.3334, 0.4983, 0.0117], ["N", 0.5017, 0.8298, 0.0121], ["N", 0.4983, 0.3308, 0.0148], ["N", 0.662, 0.659, 0.0138], ["N", 0.8295, 0.9944, 0.0128], ["N", 0.6669, 0.1661, 0.0136], ["N", 0.8315, 0.4954, 0.0143], ["N", 1.0, 0.8339, 0.0149], ["N", 0.9978, 0.3309, 0.0133], ["Ga", 0.167, 0.6655, 0.0564], ["Ga", 0.333, 0.0008, 0.0576], ["Ga", 0.1651, 0.1673, 0.055], ["Ga", 0.3327, 0.4987, 0.0545], ["Ga", 0.5002, 0.8307, 0.0559], ["Ga", 0.5001, 0.334, 0.0561], ["Ga", 0.663, 0.6655, 0.0565], ["Ga", 0.833, 0.9992, 0.0549], ["Ga", 0.6689, 0.1683, 0.0564], ["Ga", 0.8335, 0.4972, 0.057], ["Ga", 0.0018, 0.8363, 0.0573], ["Ga", 0.0007, 0.3326, 0.0552], ["N", 0.0, 0.5, 0.0696], ["N", 0.1667, 0.8333, 0.0696], ["N", 0.0, 0.0, 0.0696], ["N", 0.1667, 0.3333, 0.0696], ["N", 0.3333, 0.6667, 0.0696], ["N", 0.3333, 0.1667, 0.0696], ["N", 0.5, 0.5, 0.0696], ["N", 0.6667, 0.8333, 0.0696], ["N", 0.5, 0.0, 0.0696], ["N", 0.6667, 0.3333, 0.0696], ["N", 0.8333, 0.6667, 0.0696], ["N", 0.8333, 0.1667, 0.0696], ["Ga", 0.0, 0.5, 0.1116], ["Ga", 0.1667, 0.8333, 0.1116], ["Ga", 0.0, 0.0, 0.1116], ["Ga", 0.1667, 0.3333, 0.1116], ["Ga", 0.3333, 0.6667, 0.1116], ["Ga", 0.3333, 0.1667, 0.1116], ["Ga", 0.5, 0.5, 0.1116], ["Ga", 0.6667, 0.8333, 0.1116], ["Ga", 0.5, 0.0, 0.1116], ["Ga", 0.6667, 0.3333, 0.1116], ["Ga", 0.8333, 0.6667, 0.1116], ["Ga", 0.8333, 0.1667, 0.1116], ["N", 0.1667, 0.6667, 0.1254], ["N", 0.3333, 1.0, 0.1254], ["N", 0.1667, 0.1667, 0.1254], ["N", 0.3333, 0.5, 0.1254], ["N", 0.5, 0.8333, 0.1254], ["N", 0.5, 0.3333, 0.1254], ["N", 0.6667, 0.6667, 0.1254], ["N", 0.8333, 1.0, 0.1254], ["N", 0.6667, 0.1667, 0.1254], ["N", 0.8333, 0.5, 0.1254], ["N", 0.0, 0.8333, 0.1254], ["N", 1.0, 0.3333, 0.1254], ["Ga", 0.1667, 0.6667, 0.1674], ["Ga", 0.3333, 1.0, 0.1674], ["Ga", 0.1667, 0.1667, 0.1674], ["Ga", 0.3333, 0.5, 0.1674], ["Ga", 0.5, 0.8333, 0.1674], ["Ga", 0.5, 0.3333, 0.1674], ["Ga", 0.6667, 0.6667, 0.1674], ["Ga", 0.8333, 1.0, 0.1674], ["Ga", 0.6667, 0.1667, 0.1674], ["Ga", 0.8333, 0.5, 0.1674], ["Ga", 0.0, 0.8333, 0.1674], ["Ga", 1.0, 0.3333, 0.1674], ["N", 0.0, 0.5, 0.1812], ["N", 0.1667, 0.8333, 0.1812], ["N", 0.0, 0.0, 0.1812], ["N", 0.1667, 0.3333, 0.1812], ["N", 0.3333, 0.6667, 0.1812], ["N", 0.3333, 0.1667, 0.1812], ["N", 0.5, 0.5, 0.1812], ["N", 0.6667, 0.8333, 0.1812], ["N", 0.5, 0.0, 0.1812], ["N", 0.6667, 0.3333, 0.1812], ["N", 0.8333, 0.6667, 0.1812], ["N", 0.8333, 0.1667, 0.1812], ["Ga", 0.0, 0.5, 0.2233], ["Ga", 0.1667, 0.8333, 0.2233], ["Ga", 0.0, 0.0, 0.2233], ["Ga", 0.1667, 0.3333, 0.2233], ["Ga", 0.3333, 0.6667, 0.2233], ["Ga", 0.3333, 0.1667, 0.2233], ["Ga", 0.5, 0.5, 0.2233], ["Ga", 0.6667, 0.8333, 0.2233], ["Ga", 0.5, 0.0, 0.2233], ["Ga", 0.6667, 0.3333, 0.2233], ["Ga", 0.8333, 0.6667, 0.2233], ["Ga", 0.8333, 0.1667, 0.2233], ["N", 0.1667, 0.6667, 0.237], ["N", 0.3333, 1.0, 0.237], ["N", 0.1667, 0.1667, 0.237], ["N", 0.3333, 0.5, 0.237], ["N", 0.5, 0.8333, 0.237], ["N", 0.5, 0.3333, 0.237], ["N", 0.6667, 0.6667, 0.237], ["N", 0.8333, 1.0, 0.237], ["N", 0.6667, 0.1667, 0.237], ["N", 0.8333, 0.5, 0.237], ["N", 0.0, 0.8333, 0.237], ["N", 1.0, 0.3333, 0.237], ["H", 0.3333, 1.0, 0.2589], ["H", 0.1667, 0.1667, 0.2589], ["H", 0.3333, 0.5, 0.2589], ["H", 0.5, 0.8333, 0.2589], ["H", 0.6667, 0.6667, 0.2589], ["H", 0.6667, 0.1667, 0.2589], ["H", 0.8333, 0.5, 0.2589], ["H", 0.0, 0.8333, 0.2589], ["H", 1.0, 0.3333, 0.2589], ["Ta", 0.1543, 0.6901, 0.9399], ["Ta", 0.4536, 0.7803, 0.7249], ["O", 0.5096, 0.0028, 0.643], ["O", 0.2348, 0.4056, 0.881], ["Ta", 0.4888, 0.2622, 0.9358], ["O", 0.6558, 0.6712, 0.767], ["O", 0.3414, 0.831, 0.7463], ["O", 0.9862, 0.972, 0.959], ["La", 0.7419, 0.6195, 0.9349], ["La", 0.0469, 0.8415, 0.6762], ["Ta", 0.7077, 0.3713, 0.8713], ["O", 0.517, 0.9396, 0.697], ["O", 0.3812, 0.4309, 0.8], ["La", 0.1245, 0.5562, 0.7384], ["La", 0.1029, 0.2067, 0.7034], ["O", 0.8176, 0.7993, 0.8988], ["O", 0.6267, 0.2451, 0.701], ["O", 0.0846, 0.7004, 0.7734], ["Ta", 0.6777, 0.6685, 0.6661], ["O", 0.247, 0.9908, 0.7658], ["O", 0.2969, 0.9708, 0.6905], ["O", 0.6794, 0.789, 0.9589], ["O", 0.5043, 0.4696, 0.9581], ["O", 0.2506, 0.8356, 0.9104], ["La", 0.4721, 0.0931, 0.733], ["O", 0.5927, 0.3596, 0.8051], ["O", 0.3079, 0.6735, 0.9596], ["O", 0.954, 0.8545, 0.7724], ["O", 0.8294, 0.1913, 0.6441], ["O", 0.5617, 0.5873, 0.9012], ["O", 0.0898, 0.1836, 0.8415], ["O", 0.8501, 0.0416, 0.7981], ["La", 0.8446, 0.3805, 0.6729], ["O", 0.2985, 0.1367, 0.6417], ["O", 0.5915, 0.8479, 0.8904], ["O", 0.3581, 0.7183, 0.6408], ["O", 0.5174, 0.5222, 0.6441], ["O", 0.1504, 0.5606, 0.9117], ["O", 0.155, 0.3503, 0.9571], ["La", 0.5033, 0.4937, 0.734], ["Ta", 0.0861, 0.8464, 0.7489], ["La", 0.796, 0.8475, 0.7327], ["La", 0.9582, 0.3368, 0.9256], ["O", 0.3806, 0.0824, 0.8151], ["O", 0.0521, 0.3952, 0.701], ["O", 0.3375, 0.259, 0.9116], ["Ta", 0.5112, 0.4438, 0.8274], ["O", 0.0486, 0.1415, 0.9042], ["O", 0.2936, 0.7674, 0.8542], ["O", 0.8363, 0.8455, 0.6829], ["Ta", 0.1956, 0.2104, 0.8773], ["O", 0.6204, 0.1456, 0.7774], ["O", 0.5536, 0.1937, 0.8626], ["La", 0.1585, 0.9897, 0.9281], ["O", 0.0324, 0.7645, 0.8295], ["O", 0.0315, 0.5137, 0.6437], ["O", 0.8548, 0.0767, 0.7152], ["La", 0.8949, 0.5269, 0.8029], ["O", 0.5913, 0.0121, 0.8303], ["La", 0.2763, 0.8346, 0.805], ["La", 0.9928, 0.9398, 0.8251], ["O", 0.0581, 0.5262, 0.8317], ["O", 0.5751, 0.7211, 0.6998], ["O", 0.6696, 0.5424, 0.6945], ["O", 0.3588, 0.5935, 0.7391], ["O", 0.5375, 0.6255, 0.8411], ["O", 0.0296, 0.7087, 0.7175], ["La", 0.07, 0.6821, 0.8732], ["O", 0.4083, 0.2611, 0.7463], ["O", 0.8293, 0.673, 0.6437], ["O", 0.1965, 0.8338, 0.6419], ["O", 0.0034, 0.5246, 0.9616], ["O", 0.1035, 0.2418, 0.7525], ["La", 0.3394, 0.4986, 0.9271], ["O", 0.1746, 0.0255, 0.8736], ["O", 0.3349, 0.3748, 0.6961], ["O", 0.1855, 0.8472, 0.965], ["La", 0.2494, 0.2026, 0.7794], ["O", 0.6615, 0.8112, 0.6409], ["Ta", 0.6564, 0.738, 0.8755], ["O", 0.3422, 0.1601, 0.9634], ["La", 0.7201, 0.9995, 0.6712], ["O", 0.778, 0.8669, 0.8442], ["O", 0.64, 0.3945, 0.9073], ["O", 0.9888, 0.6986, 0.9238], ["La", 0.8553, 0.1775, 0.7603], ["O", 0.8277, 0.1591, 0.9599], ["La", 0.4565, 0.9612, 0.8814], ["Ta", 0.357, 0.8686, 0.6661], ["O", 0.3881, 0.3162, 0.8517], ["O", 0.0619, 0.9667, 0.7205], ["La", 0.6143, 0.8104, 0.7988], ["O", 0.7066, 0.5192, 0.8513], ["O", 0.6697, 0.351, 0.6418], ["O", 0.888, 0.4366, 0.8847], ["O", 0.9413, 0.4092, 0.7686], ["La", 0.8454, 0.1418, 0.8472], ["La", 0.8091, 0.9865, 0.9286], ["La", 0.2608, 0.5351, 0.8373], ["O", 0.1438, 0.2976, 0.6433], ["La", 0.2507, 0.5048, 0.6653], ["O", 0.7954, 0.1458, 0.8936], ["La", 0.4722, 0.2859, 0.6694], ["Ta", 0.5743, 0.166, 0.8152], ["O", 0.653, 0.336, 0.961], ["O", 0.2917, 0.7099, 0.6943], ["O", 0.7703, 0.305, 0.8323], ["O", 0.4763, 0.1029, 0.9222], ["O", 0.3781, 0.7047, 0.802], ["O", 0.6141, 0.8928, 0.7491]]}, "structure_after_r2scan": {"lattice_angstrom": [[9.567, 5.524, 0.0], [-9.567, 5.524, 0.0], [0.0, 0.0, 46.533]], "sites_fractional": [["Ga", 0.0061, 0.5056, 0.605], ["Ga", 0.1746, 0.8358, 0.6025], ["Ga", 0.0022, 0.0038, 0.5959], ["Ga", 0.1623, 0.3298, 0.6045], ["Ga", 0.3378, 0.6767, 0.6022], ["Ga", 0.3305, 0.1649, 0.6033], ["Ga", 0.5009, 0.5031, 0.6037], ["Ga", 0.6648, 0.8309, 0.602], ["Ga", 0.5046, 0.005, 0.6029], ["Ga", 0.6687, 0.3379, 0.6033], ["Ga", 0.8322, 0.6647, 0.6037], ["Ga", 0.8367, 0.1775, 0.6046], ["N", 0.1688, 0.6694, 0.5884], ["N", 0.3373, 0.0022, 0.5886], ["N", 0.1676, 0.1691, 0.5878], ["N", 0.3332, 0.5031, 0.5908], ["N", 0.5051, 0.8396, 0.5881], ["N", 0.4986, 0.3356, 0.5897], ["N", 0.6685, 0.6668, 0.5886], ["N", 0.8335, 0.0041, 0.5902], ["N", 0.669, 0.1709, 0.5892], ["N", 0.838, 0.504, 0.5895], ["N", 0.0025, 0.8344, 0.5904], ["N", 0.0015, 0.3375, 0.5893], ["Ga", 0.1663, 0.6659, 0.5472], ["Ga", 0.3345, 0.0006, 0.5473], ["Ga", 0.169, 0.1694, 0.5463], ["Ga", 0.3333, 0.5003, 0.5483], ["Ga", 0.5, 0.8343, 0.5469], ["Ga", 0.5002, 0.3339, 0.5479], ["Ga", 0.6665, 0.6658, 0.5472], ["Ga", 0.8314, 0.0012, 0.5471], ["Ga", 0.6668, 0.1673, 0.5476], ["Ga", 0.8343, 0.5, 0.5478], ["Ga", 0.0003, 0.8313, 0.547], ["Ga", 0.0003, 0.3344, 0.5479], ["N", 0.0, 0.5, 0.5334], ["N", 0.1667, 0.8333, 0.5334], ["N", 0.0, 0.0, 0.5334], ["N", 0.1667, 0.3333, 0.5334], ["N", 0.3333, 0.6667, 0.5334], ["N", 0.3333, 0.1667, 0.5334], ["N", 0.5, 0.5, 0.5334], ["N", 0.6667, 0.8333, 0.5334], ["N", 0.5, 0.0, 0.5334], ["N", 0.6667, 0.3333, 0.5334], ["N", 0.8333, 0.6667, 0.5334], ["N", 0.8333, 0.1667, 0.5334], ["Ga", 0.0, 0.5, 0.4913], ["Ga", 0.1667, 0.8333, 0.4913], ["Ga", 0.0, 0.0, 0.4913], ["Ga", 0.1667, 0.3333, 0.4913], ["Ga", 0.3333, 0.6667, 0.4913], ["Ga", 0.3333, 0.1667, 0.4913], ["Ga", 0.5, 0.5, 0.4913], ["Ga", 0.6667, 0.8333, 0.4913], ["Ga", 0.5, 0.0, 0.4913], ["Ga", 0.6667, 0.3333, 0.4913], ["Ga", 0.8333, 0.6667, 0.4913], ["Ga", 0.8333, 0.1667, 0.4913], ["N", 0.1667, 0.6667, 0.4776], ["N", 0.3333, 1.0, 0.4776], ["N", 0.1667, 0.1667, 0.4776], ["N", 0.3333, 0.5, 0.4776], ["N", 0.5, 0.8333, 0.4776], ["N", 0.5, 0.3333, 0.4776], ["N", 0.6667, 0.6667, 0.4776], ["N", 0.8333, 1.0, 0.4776], ["N", 0.6667, 0.1667, 0.4776], ["N", 0.8333, 0.5, 0.4776], ["N", 0.0, 0.8333, 0.4776], ["N", 1.0, 0.3333, 0.4776], ["Ga", 0.1667, 0.6667, 0.4355], ["Ga", 0.3333, 1.0, 0.4355], ["Ga", 0.1667, 0.1667, 0.4355], ["Ga", 0.3333, 0.5, 0.4355], ["Ga", 0.5, 0.8333, 0.4355], ["Ga", 0.5, 0.3333, 0.4355], ["Ga", 0.6667, 0.6667, 0.4355], ["Ga", 0.8333, 1.0, 0.4355], ["Ga", 0.6667, 0.1667, 0.4355], ["Ga", 0.8333, 0.5, 0.4355], ["Ga", 0.0, 0.8333, 0.4355], ["Ga", 1.0, 0.3333, 0.4355], ["N", 0.0, 0.5, 0.4218], ["N", 0.1667, 0.8333, 0.4218], ["N", 0.0, 0.0, 0.4218], ["N", 0.1667, 0.3333, 0.4218], ["N", 0.3333, 0.6667, 0.4218], ["N", 0.3333, 0.1667, 0.4218], ["N", 0.5, 0.5, 0.4218], ["N", 0.6667, 0.8333, 0.4218], ["N", 0.5, 0.0, 0.4218], ["N", 0.6667, 0.3333, 0.4218], ["N", 0.8333, 0.6667, 0.4218], ["N", 0.8333, 0.1667, 0.4218], ["Ga", 0.0, 0.5, 0.3797], ["Ga", 0.1667, 0.8333, 0.3797], ["Ga", 0.0, 0.0, 0.3797], ["Ga", 0.1667, 0.3333, 0.3797], ["Ga", 0.3333, 0.6667, 0.3797], ["Ga", 0.3333, 0.1667, 0.3797], ["Ga", 0.5, 0.5, 0.3797], ["Ga", 0.6667, 0.8333, 0.3797], ["Ga", 0.5, 0.0, 0.3797], ["Ga", 0.6667, 0.3333, 0.3797], ["Ga", 0.8333, 0.6667, 0.3797], ["Ga", 0.8333, 0.1667, 0.3797], ["N", 0.1667, 0.6667, 0.3659], ["N", 0.3333, 1.0, 0.3659], ["N", 0.1667, 0.1667, 0.3659], ["N", 0.3333, 0.5, 0.3659], ["N", 0.5, 0.8333, 0.3659], ["N", 0.5, 0.3333, 0.3659], ["N", 0.6667, 0.6667, 0.3659], ["N", 0.8333, 1.0, 0.3659], ["N", 0.6667, 0.1667, 0.3659], ["N", 0.8333, 0.5, 0.3659], ["N", 0.0, 0.8333, 0.3659], ["N", 1.0, 0.3333, 0.3659], ["H", 0.3333, 1.0, 0.344], ["H", 0.1667, 0.1667, 0.344], ["H", 0.3333, 0.5, 0.344], ["H", 0.5, 0.8333, 0.344], ["H", 0.6667, 0.6667, 0.344], ["H", 0.6667, 0.1667, 0.344], ["H", 0.8333, 0.5, 0.344], ["H", 0.0, 0.8333, 0.344], ["H", 1.0, 0.3333, 0.344], ["Ga", 0.0001, 0.4991, 0.0004], ["Ga", 0.1667, 0.8325, 0.0029], ["Ga", 0.9966, 0.9988, 0.9963], ["Ga", 0.1632, 0.3336, 0.9955], ["Ga", 0.3288, 0.6654, 0.9984], ["Ga", 0.3298, 0.1663, 0.0017], ["Ga", 0.4963, 0.4908, 0.9973], ["Ga", 0.6682, 0.8267, 0.997], ["Ga", 0.4992, 0.9987, 0.0067], ["Ga", 0.6597, 0.3292, 0.9999], ["Ga", 0.8336, 0.6657, 0.0095], ["Ga", 0.8325, 0.1634, 0.9988], ["N", 0.1656, 0.665, 0.0151], ["N", 0.3335, 0.0002, 0.0154], ["N", 0.1608, 0.1658, 0.0125], ["N", 0.3336, 0.4998, 0.0117], ["N", 0.5011, 0.8306, 0.0124], ["N", 0.497, 0.331, 0.015], ["N", 0.6619, 0.6595, 0.0138], ["N", 0.8302, 0.9949, 0.0128], ["N", 0.6667, 0.1662, 0.0139], ["N", 0.83, 0.4953, 0.0142], ["N", 0.9997, 0.8355, 0.0145], ["N", 0.9979, 0.3314, 0.0132], ["Ga", 0.1669, 0.6657, 0.0561], ["Ga", 0.333, 0.001, 0.0571], ["Ga", 0.1647, 0.1673, 0.0546], ["Ga", 0.3326, 0.4988, 0.0541], ["Ga", 0.5001, 0.8309, 0.0556], ["Ga", 0.4996, 0.3339, 0.0559], ["Ga", 0.6628, 0.6653, 0.0562], ["Ga", 0.8333, 0.9993, 0.0545], ["Ga", 0.6688, 0.1681, 0.0562], ["Ga", 0.8333, 0.4972, 0.0566], ["Ga", 0.0019, 0.8368, 0.0567], ["Ga", 0.0007, 0.3326, 0.0549], ["N", 0.0, 0.5, 0.0696], ["N", 0.1667, 0.8333, 0.0696], ["N", 0.0, 0.0, 0.0696], ["N", 0.1667, 0.3333, 0.0696], ["N", 0.3333, 0.6667, 0.0696], ["N", 0.3333, 0.1667, 0.0696], ["N", 0.5, 0.5, 0.0696], ["N", 0.6667, 0.8333, 0.0696], ["N", 0.5, 0.0, 0.0696], ["N", 0.6667, 0.3333, 0.0696], ["N", 0.8333, 0.6667, 0.0696], ["N", 0.8333, 0.1667, 0.0696], ["Ga", 0.0, 0.5, 0.1116], ["Ga", 0.1667, 0.8333, 0.1116], ["Ga", 0.0, 0.0, 0.1116], ["Ga", 0.1667, 0.3333, 0.1116], ["Ga", 0.3333, 0.6667, 0.1116], ["Ga", 0.3333, 0.1667, 0.1116], ["Ga", 0.5, 0.5, 0.1116], ["Ga", 0.6667, 0.8333, 0.1116], ["Ga", 0.5, 0.0, 0.1116], ["Ga", 0.6667, 0.3333, 0.1116], ["Ga", 0.8333, 0.6667, 0.1116], ["Ga", 0.8333, 0.1667, 0.1116], ["N", 0.1667, 0.6667, 0.1254], ["N", 0.3333, 1.0, 0.1254], ["N", 0.1667, 0.1667, 0.1254], ["N", 0.3333, 0.5, 0.1254], ["N", 0.5, 0.8333, 0.1254], ["N", 0.5, 0.3333, 0.1254], ["N", 0.6667, 0.6667, 0.1254], ["N", 0.8333, 1.0, 0.1254], ["N", 0.6667, 0.1667, 0.1254], ["N", 0.8333, 0.5, 0.1254], ["N", 0.0, 0.8333, 0.1254], ["N", 1.0, 0.3333, 0.1254], ["Ga", 0.1667, 0.6667, 0.1674], ["Ga", 0.3333, 1.0, 0.1674], ["Ga", 0.1667, 0.1667, 0.1674], ["Ga", 0.3333, 0.5, 0.1674], ["Ga", 0.5, 0.8333, 0.1674], ["Ga", 0.5, 0.3333, 0.1674], ["Ga", 0.6667, 0.6667, 0.1674], ["Ga", 0.8333, 1.0, 0.1674], ["Ga", 0.6667, 0.1667, 0.1674], ["Ga", 0.8333, 0.5, 0.1674], ["Ga", 0.0, 0.8333, 0.1674], ["Ga", 1.0, 0.3333, 0.1674], ["N", 0.0, 0.5, 0.1812], ["N", 0.1667, 0.8333, 0.1812], ["N", 0.0, 0.0, 0.1812], ["N", 0.1667, 0.3333, 0.1812], ["N", 0.3333, 0.6667, 0.1812], ["N", 0.3333, 0.1667, 0.1812], ["N", 0.5, 0.5, 0.1812], ["N", 0.6667, 0.8333, 0.1812], ["N", 0.5, 0.0, 0.1812], ["N", 0.6667, 0.3333, 0.1812], ["N", 0.8333, 0.6667, 0.1812], ["N", 0.8333, 0.1667, 0.1812], ["Ga", 0.0, 0.5, 0.2233], ["Ga", 0.1667, 0.8333, 0.2233], ["Ga", 0.0, 0.0, 0.2233], ["Ga", 0.1667, 0.3333, 0.2233], ["Ga", 0.3333, 0.6667, 0.2233], ["Ga", 0.3333, 0.1667, 0.2233], ["Ga", 0.5, 0.5, 0.2233], ["Ga", 0.6667, 0.8333, 0.2233], ["Ga", 0.5, 0.0, 0.2233], ["Ga", 0.6667, 0.3333, 0.2233], ["Ga", 0.8333, 0.6667, 0.2233], ["Ga", 0.8333, 0.1667, 0.2233], ["N", 0.1667, 0.6667, 0.237], ["N", 0.3333, 1.0, 0.237], ["N", 0.1667, 0.1667, 0.237], ["N", 0.3333, 0.5, 0.237], ["N", 0.5, 0.8333, 0.237], ["N", 0.5, 0.3333, 0.237], ["N", 0.6667, 0.6667, 0.237], ["N", 0.8333, 1.0, 0.237], ["N", 0.6667, 0.1667, 0.237], ["N", 0.8333, 0.5, 0.237], ["N", 0.0, 0.8333, 0.237], ["N", 1.0, 0.3333, 0.237], ["H", 0.3333, 1.0, 0.2589], ["H", 0.1667, 0.1667, 0.2589], ["H", 0.3333, 0.5, 0.2589], ["H", 0.5, 0.8333, 0.2589], ["H", 0.6667, 0.6667, 0.2589], ["H", 0.6667, 0.1667, 0.2589], ["H", 0.8333, 0.5, 0.2589], ["H", 0.0, 0.8333, 0.2589], ["H", 1.0, 0.3333, 0.2589], ["Ta", 0.1513, 0.6886, 0.9392], ["Ta", 0.4521, 0.7781, 0.7257], ["O", 0.5079, 0.9992, 0.6431], ["O", 0.2564, 0.4284, 0.88], ["Ta", 0.4818, 0.2652, 0.9348], ["O", 0.6605, 0.6695, 0.7675], ["O", 0.3397, 0.827, 0.7472], ["O", 0.9871, 0.9782, 0.9574], ["La", 0.7465, 0.6155, 0.9343], ["La", 0.0402, 0.8277, 0.6777], ["Ta", 0.7089, 0.3542, 0.8718], ["O", 0.5126, 0.9351, 0.6975], ["O", 0.3945, 0.4328, 0.7997], ["La", 0.1203, 0.5568, 0.7386], ["La", 0.1057, 0.2025, 0.707], ["O", 0.8148, 0.7997, 0.901], ["O", 0.6267, 0.2397, 0.7011], ["O", 0.0797, 0.6982, 0.7748], ["Ta", 0.6753, 0.6696, 0.6667], ["O", 0.2467, 0.9875, 0.7656], ["O", 0.2955, 0.9719, 0.6903], ["O", 0.6741, 0.7906, 0.959], ["O", 0.5037, 0.469, 0.9581], ["O", 0.2455, 0.8302, 0.91], ["La", 0.4678, 0.0895, 0.733], ["O", 0.5985, 0.3557, 0.805], ["O", 0.3087, 0.6791, 0.9597], ["O", 0.9561, 0.8639, 0.7749], ["O", 0.8303, 0.1869, 0.6439], ["O", 0.5697, 0.572, 0.9011], ["O", 0.1086, 0.2097, 0.8388], ["O", 0.8479, 0.0458, 0.8023], ["La", 0.846, 0.3751, 0.6737], ["O", 0.3046, 0.1452, 0.6412], ["O", 0.5691, 0.8166, 0.8939], ["O", 0.3511, 0.7143, 0.6409], ["O", 0.5172, 0.5232, 0.6441], ["O", 0.1505, 0.5546, 0.9128], ["O", 0.159, 0.3557, 0.9569], ["La", 0.5029, 0.491, 0.7353], ["Ta", 0.0809, 0.8453, 0.7508], ["La", 0.7959, 0.8442, 0.7326], ["La", 0.9579, 0.3343, 0.9261], ["O", 0.3767, 0.079, 0.8144], ["O", 0.0547, 0.3929, 0.7019], ["O", 0.3276, 0.2649, 0.912], ["Ta", 0.5183, 0.4388, 0.828], ["O", 0.0245, 0.1777, 0.8975], ["O", 0.2979, 0.7626, 0.854], ["O", 0.8373, 0.8484, 0.6822], ["Ta", 0.1945, 0.2294, 0.8761], ["O", 0.615, 0.136, 0.7772], ["O", 0.5453, 0.1895, 0.8611], ["La", 0.1633, 0.9916, 0.9265], ["O", 0.0293, 0.7627, 0.8312], ["O", 0.0215, 0.5169, 0.6439], ["O", 0.8548, 0.0761, 0.7163], ["La", 0.8901, 0.5209, 0.803], ["O", 0.581, 0.0012, 0.8305], ["La", 0.2781, 0.8312, 0.8052], ["La", 0.9942, 0.9409, 0.8283], ["O", 0.0619, 0.5209, 0.83], ["O", 0.5736, 0.7214, 0.6991], ["O", 0.672, 0.5461, 0.6952], ["O", 0.354, 0.5872, 0.7374], ["O", 0.5481, 0.6229, 0.8411], ["O", 0.0231, 0.7042, 0.7195], ["La", 0.0739, 0.6648, 0.8717], ["O", 0.402, 0.2569, 0.7465], ["O", 0.8262, 0.6744, 0.6435], ["O", 0.1944, 0.837, 0.642], ["O", 0.0001, 0.5227, 0.9617], ["O", 0.1006, 0.236, 0.7555], ["La", 0.3479, 0.5115, 0.9265], ["O", 0.1513, 0.0349, 0.8754], ["O", 0.3368, 0.3711, 0.6963], ["O", 0.1764, 0.844, 0.9645], ["La", 0.2515, 0.1976, 0.7819], ["O", 0.66, 0.8132, 0.641], ["Ta", 0.6537, 0.7299, 0.8765], ["O", 0.336, 0.1613, 0.9632], ["La", 0.718, 0.9989, 0.6724], ["O", 0.7784, 0.8714, 0.848], ["O", 0.6458, 0.3839, 0.9081], ["O", 0.9825, 0.6843, 0.9221], ["La", 0.8545, 0.1738, 0.7621], ["O", 0.8225, 0.1544, 0.96], ["La", 0.468, 0.9604, 0.8811], ["Ta", 0.3538, 0.867, 0.6665], ["O", 0.3857, 0.3134, 0.8516], ["O", 0.0558, 0.9591, 0.7211], ["La", 0.6208, 0.8113, 0.7999], ["O", 0.7131, 0.5057, 0.8522], ["O", 0.6709, 0.3494, 0.6419], ["O", 0.8933, 0.4117, 0.883], ["O", 0.9296, 0.4052, 0.7676], ["La", 0.853, 0.1475, 0.8493], ["La", 0.793, 0.9801, 0.9274], ["La", 0.2662, 0.526, 0.8332], ["O", 0.1497, 0.3083, 0.6428], ["La", 0.2583, 0.5048, 0.6678], ["O", 0.7361, 0.1152, 0.8927], ["La", 0.4742, 0.2856, 0.6701], ["Ta", 0.5713, 0.158, 0.815], ["O", 0.6418, 0.3249, 0.9613], ["O", 0.2869, 0.7102, 0.6946], ["O", 0.7673, 0.2924, 0.8323], ["O", 0.4502, 0.1001, 0.9203], ["O", 0.3836, 0.7027, 0.8009], ["O", 0.614, 0.8865, 0.7497]]}, "definitions": "The barrier for holes is the channel's valence edge less the insulator's, and that for electrons is the insulator's conduction edge less the channel's. By our own rule, the glass's valence edge passes over one filled level for every 20 anions, which in oxides usually puts it 0.2 to 0.7 eV under the highest, and with nitrogen can put it further. Its conduction edge passes over up to as many empty levels that are spread over fewer than ten atoms.", "run_times": ["r²SCAN and HSE06 on the channel's crystal (4 atoms): 11 s on 16 vCPUs (Intel Xeon).", "melt, quench and vibrations of the glass with PET-MAD, 6 runs (95 atoms): 2,157 to 3,503 s each on 4 vCPUs (AMD EPYC).", "r²SCAN relaxation of the glass in the DFT code, 6 runs (95 atoms): 153 to 1,189 s each on 16 vCPUs (AMD EPYC, Intel Xeon).", "levels of the glass in the DFT code, once with HSE06 and twice with dielectric-dependent PBE0, 6 runs (95 atoms): 379 to 467 s each on 16 vCPUs (AMD EPYC, Intel Xeon).", "melt and quench of the insulator on the channel with PET-MAD, 10 runs (278 atoms): 1,157 to 1,548 s each on 16 vCPUs (AMD EPYC).", "r²SCAN relaxation of the stack in the DFT code, 10 runs (368 atoms): 582 to 1,525 s each on 16 vCPUs (Intel Xeon)."]}